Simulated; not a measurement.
{"subject": "Segregation of Mg in place of Rh to the Σ3 (112)[1-10] symmetric tilt boundary of RhAl (CsCl type)", "series": ["Guests in place of Rh at the Σ3 (112)[1-10] symmetric tilt boundary of RhAl (CsCl type), in which the guest changes", "Mg in place of Rh at the grain boundaries of RhAl (CsCl type), in which the boundary changes"], "method": "Plane-wave PAW r²SCAN, at a cutoff of 450 eV, with no spin–orbit coupling, zero-point energy or entropy. The periodic cell has 192 sites and one guest for every 0.87 nm² of the boundary, 9.9 Å from its images. Its size is fixed, and its second boundary, whose atoms are held, is 14.8 Å away. The learned potential PET-MAD proposed forms at the boundary from 30 starts. r²SCAN relaxed 3 of those forms, mostly the likeliest to be lowest. The perfect crystal, in a cell of 128 sites, was searched likewise. Throughout, the perfect crystal included, the guest replaces one Rh atom. It may prefer another sort of site, which isn't compared here. A guest beside a vacancy wasn't tried, and a large one may lie lower there. Relaxations ran to 0.015 eV/Å, looser than the program's default, on 4 k-points with a Gaussian smearing of 0.25 eV. Each energy is a single point on 22 k-points, at a smearing of 0.15 eV, with a search for lower electronic states, extrapolated to no smearing. In those the program solves a few k-points and interpolates to the rest, which isn't its default, and the search's trials take a coarser mesh. The other cells' meshes are about as dense. The other methods are such single points on r²SCAN's lowest structures, scaled to their own volume of RhAl: PBEsol (360 eV, lengths × 0.9977) and RPBE (360 eV, lengths × 1.0142). Neighbours are an element's atoms up to 1.25 times as far as its nearest. A segregation energy is a form's energy less that of the guest's lowest form in the perfect crystal, so a negative one means that the boundary binds it. Whether the guest would dissolve or precipitate isn't tested.", "known_errors": "In our tests on 6 cases in conducting compounds, twice the area moved the lowest segregation energy by 0.03 eV on average (3% of the mean size, and at most 0.05 eV), and the change in the work of separation by 0.02 eV on average (2% of the mean size, and at most 0.03 eV). Harder searches on other potentials found a form over 0.05 eV lower, in the bulk or at the boundary, in 1 of 20 random cases, and on the faces in 1 of 20. The wider cells were of NiAl, RuAl and TiN, the searches were in those, ZrN and TaN, and neither had a silicide or an antisite.", "lab_check": "Too few measurements could be compared to pass or fail our segregation energies in conducting compounds. Against the only one, a loosely measured free energy in NiAl, r²SCAN bound the guest too strongly, by 438% of the measured size.", "clean_boundary": {"method": "r²SCAN", "crystal": "CsCl type", "sigma": 3, "disorientation_deg": 60.0, "energy_J_m2": 0.646, "excess_volume_A": 0.18, "work_of_separation_J_m2": 3.93, "roomiest_hole_radius_A": 1.9, "roomiest_hole_radius_in_the_bulk_A": 1.67, "repeat_in_coincidence_cells": 1, "found_by": "A search of 1,212 trials on interatomic potentials, ranked by the learned PET-MAD, varied the grains' slide, the boundary's number of atoms and its repeat, at the crystal's composition. r²SCAN relaxed the lowest candidates, and this is the lowest of those that ended soundly, or the simplest that ties with it."}, "in_the_perfect_crystal": [{"form": "in place of Rh", "r²SCAN": {"site_without_the_guest": {"neighbours": "8 Al at a mean 2.58 Å and 6 Rh at a mean 2.98 Å", "Voronoi_volume_A3": 13.2}, "guest_to_neighbours_A": {"Al": [2.66, 2.66, 2.66, 2.66, 2.66, 2.66, 2.66, 2.66], "Rh": [2.95, 2.95, 2.95, 2.95, 2.95, 2.95]}, "guest_Voronoi_volume_A3": 14.0, "largest_move_of_the_host_A": 0.08, "guest_Bader_charge_e": 1.58}}], "at_the_boundary": [{"form": "in place of Rh, 1.4 Å from the plane", "such_places_per_nm2": 9.2, "r²SCAN": {"site_without_the_guest": {"neighbours": "7 Al at a mean 2.58 Å and 6 Rh at a mean 2.95 Å", "Voronoi_volume_A3": 13.7}, "guest_to_neighbours_A": {"Rh": [2.54, 2.91, 2.92, 2.99, 2.99, 3.04], "Al": [2.66, 2.7, 2.7, 2.73, 2.73, 2.75, 2.75]}, "guest_Voronoi_volume_A3": 14.8, "largest_move_of_the_host_A": 0.16, "guest_Bader_charge_e": 1.58, "segregation_energy_eV": -1.13}}, {"form": "in place of Rh, on the plane (the roomiest site)", "such_places_per_nm2": 4.6, "r²SCAN": {"site_without_the_guest": {"neighbours": "8 Al at a mean 2.62 Å and 6 Rh at a mean 3.04 Å", "Voronoi_volume_A3": 14.0}, "guest_to_neighbours_A": {"Al": [2.59, 2.73, 2.73, 2.78, 2.81, 2.81, 2.82, 2.82], "Rh": [2.9, 2.9, 2.91, 2.91, 3.05, 3.05]}, "guest_Voronoi_volume_A3": 15.2, "largest_move_of_the_host_A": 0.15, "guest_Bader_charge_e": 1.58, "segregation_energy_eV": -0.47}}, {"form": "in place of Rh, 2.5 Å from the plane (the tightest site)", "such_places_per_nm2": 9.2, "r²SCAN": {"site_without_the_guest": {"neighbours": "8 Al at a mean 2.58 Å and 6 Rh at a mean 2.98 Å", "Voronoi_volume_A3": 13.3}, "guest_to_neighbours_A": {"Al": [2.65, 2.66, 2.66, 2.68, 2.68, 2.69, 2.71, 2.72], "Rh": [2.85, 2.85, 3.0, 3.0, 3.0, 3.02]}, "guest_Voronoi_volume_A3": 14.2, "largest_move_of_the_host_A": 0.14, "guest_Bader_charge_e": 1.59, "segregation_energy_eV": -0.2}}], "lowest_form": {"segregation_energy_eV": {"r²SCAN": -1.13, "PBEsol": -1.08, "RPBE": -1.03}, "agreement": "The methods agree on the sign. In r²SCAN, PBEsol and RPBE the boundary binds the guest. They span 0.10 eV, or 9% of the largest."}, "cohesion": {"method": "The cell is parted at the weakest cut that was found for the clean boundary (others may be as weak) by 13 Å of vacuum, with a dipole correction, and relaxed. The change in the work of separation is the guest's energy on the faces less that in its lowest form at the boundary (Rice and Wang's measure), so a positive one strengthens it and a negative one embrittles it. This is ideal brittle parting, with no plasticity, and it matters only as far as the guest gathers there. r²SCAN relaxed 3 of the potential's forms on the faces.", "lab_check": "Too few measurements could be compared to pass or fail our changes to cohesion in conducting compounds. r²SCAN had the right sign for 0 of 2 guests that mechanical tests find to strengthen NiAl's boundaries, or for 2 of 2 with the guest left where the cut finds it. No other compound was checked.", "with_the_guest_in_its_lowest_form_on_or_just_under_either_face": {"form": "1.3 Å beyond the outermost plane of a face that ends in Al and Rh, with one Rh site left empty on the other face", "r²SCAN": {"site_without_the_guest": {"neighbours": "5 Al at a mean 2.50 Å and 3 Rh at a mean 2.93 Å"}, "guest_to_neighbours_A": {"Rh": [2.6, 2.6, 2.71], "Al": [2.82, 3.18, 3.19]}, "largest_move_of_the_host_A": 0.23, "guest_Bader_charge_e": 1.34, "change_in_work_function_eV": -0.49, "segregation_energy_eV": -2.88}, "change_in_work_of_separation_eV_per_guest": {"r²SCAN": -1.75, "PBEsol": -1.93, "RPBE": -1.44}, "at_this_coverage": {"r²SCAN": {"J_m2": -0.32, "percent_of_the_clean_work": -8.2}}, "agreement": "The methods agree on the sign. In r²SCAN, PBEsol and RPBE it lowers the work of separation of the boundary. They span 0.49 eV, or 25% of the largest."}, "with_the_guest_left_where_that_cut_finds_it": "the same form"}, "structure": {"about": "The lowest form at the boundary, relaxed in r²SCAN, in Å, from the guest outwards. The boundary is normal to z.", "cell": [[8.425, 5.159, 0.0], [-8.425, 5.159, 0.0], [0.0, 0.0, 29.547]], "atoms": "Mg 0.00 0.00 0.00; Rh 0.00 -0.09 2.54; Al 0.00 2.65 -0.17; Al 2.18 0.86 -1.35; Al -2.18 0.86 -1.35; Al -2.24 -0.95 1.24; Al 2.24 -0.95 1.24; Al 0.00 -0.90 -2.60; Al 0.00 -2.75 -0.19; Rh -2.10 1.65 1.15; Rh 2.11 1.65 1.15; Rh 2.05 -1.74 -1.31; Rh -2.06 -1.73 -1.31; Rh 0.00 1.67 -2.54; Al 0.00 2.49 2.51; Al 0.00 -2.64 2.50; Rh 4.22 -0.04 -0.21; Rh 2.12 3.40 -1.35; Rh -4.22 -0.04 -0.21; Rh -2.12 3.40 -1.35; Rh -2.10 -3.51 1.18; Rh 2.11 -3.51 1.18; Al 2.10 0.82 3.64; Al -2.11 0.82 3.64; Rh 2.10 -0.03 -3.79; Rh -2.10 -0.03 -3.79; Rh 0.00 -3.46 -2.62; Rh 2.11 -1.77 3.70; Rh -2.11 -1.77 3.70; Al 4.23 2.52 -0.17; Al -4.23 2.52 -0.18; Rh 4.24 -0.03 2.57; Rh -4.24 -0.03 2.57; Al 0.00 4.27 -2.57; Al 0.00 -0.89 4.91; Al 4.20 -0.89 -2.56; Al -4.20 -0.89 -2.56; Al 2.10 2.56 -3.78; Al -2.10 2.56 -3.78; Al 2.10 -2.60 -3.77; Al -2.10 -2.60 -3.77; Al 0.00 0.84 -5.00; Rh 0.00 5.12 -0.22; Rh 0.00 1.69 4.95; Rh 4.22 1.70 -2.62; Rh -4.23 1.70 -2.62; Rh 0.00 -1.74 -5.02; Rh 2.10 3.38 3.69; Rh -2.10 3.38 3.69; Al 4.20 2.51 2.52; Al -4.21 2.51 2.52; Rh 0.00 5.11 2.54; Rh 0.00 -3.46 4.95; Rh 0.00 3.42 -5.01; Rh 2.10 -0.03 6.13; Rh -2.11 -0.03 6.13; Al -6.31 -0.92 1.18; Al 6.31 -0.92 1.18; Al 0.00 4.27 4.90; Al 6.31 0.83 -1.32; Al -6.31 0.83 -1.32; Al 4.22 -0.89 4.91; Al -4.22 -0.89 4.91; Al 4.21 0.84 -5.01; Al -4.22 0.84 -5.01; Al 0.00 -4.32 -5.01; Al 2.10 -0.88 -6.22; Al -2.11 -0.88 -6.22; Rh 4.21 1.69 4.95; Rh -4.22 1.69 4.95; Rh 4.21 -1.73 -5.01; Rh -4.21 -1.73 -5.01; Rh 2.10 1.70 -6.21; Rh -2.11 1.70 -6.21; Al 2.10 2.56 6.12; Al -2.11 2.56 6.12; Al 2.11 -2.60 6.13; Al -2.11 -2.60 6.13; Al 6.33 0.82 3.67; Rh 6.32 -0.02 -3.79; Al -6.34 0.82 3.67; Rh -6.32 -0.03 -3.79; Al 0.00 0.84 7.35; Rh 2.10 -3.46 -6.22; Rh -2.11 -3.46 -6.22; Rh -0.01 -0.01 -7.43; Rh 0.00 -1.74 7.35; Al -0.01 2.57 -7.43; Al -0.01 -2.59 -7.44; Rh 0.00 3.42 7.35; Al 4.21 0.84 7.35; Al -4.22 0.84 7.35; Al 0.00 -4.32 7.35; Rh 4.21 -0.02 -7.43; Rh -4.22 -0.02 -7.43; Rh 4.21 -1.74 7.35; Rh -4.22 -1.74 7.35; Rh 6.32 -0.03 6.14; Rh -6.32 -0.03 6.14; Al 2.10 -0.88 8.56; Al -2.11 -0.88 8.56; Al 6.31 -0.87 -6.22; Al -6.32 -0.87 -6.22; Al 4.21 2.57 -7.43; Al -4.22 2.57 -7.43; Al 2.10 0.85 -8.66; Al -2.11 0.85 -8.66; Rh 2.10 1.70 8.56; Rh -2.11 1.70 8.56; Rh -0.01 5.14 -7.43; Rh 2.10 -1.73 -8.65; Rh -2.11 -1.72 -8.65; Rh 2.10 -3.46 8.56; Rh -2.11 -3.45 8.57; Rh 2.10 3.43 -8.65; Rh -2.11 3.43 -8.65; Rh -0.01 -0.02 9.77; Al -0.01 -0.86 -9.88; Rh -0.01 1.71 -9.83; Al -0.01 2.57 9.77; Al -0.01 -2.59 9.78; Rh -0.01 -3.44 -9.83; Rh 4.21 -0.02 9.77; Rh -4.22 -0.02 9.77; Al 6.31 -0.88 8.56; Al -6.32 -0.88 8.56; Al 6.31 0.85 -8.66; Al -6.33 0.85 -8.66; Al 4.20 -0.86 -9.88; Al -0.01 4.30 -9.88; Al -4.22 -0.86 -9.88; Rh 4.20 1.71 -9.83; Rh -4.22 1.71 -9.83; Al 4.21 2.57 9.77; Al -4.22 2.57 9.77; Rh -0.01 5.14 9.77; Al 2.10 0.85 11.00; Al -2.11 0.85 11.00; Rh 2.10 0.02 -11.09; Rh -2.12 0.02 -11.09; Rh 2.10 -1.73 10.99; Rh -2.11 -1.73 10.99; Al 2.10 -2.58 -11.12; Al 2.10 2.58 -11.12; Al -2.12 -2.58 -11.12; Al -2.12 2.58 -11.12; Rh 2.10 3.43 10.99; Rh -2.11 3.43 10.99; Al -0.01 -0.86 12.22; Rh -0.01 1.71 12.17; Al -0.01 0.89 -12.26; Rh -0.01 -1.71 -12.23; Rh -0.01 -3.45 12.17; Rh -0.01 3.45 -12.23; Al 6.31 0.85 11.00; Al -6.33 0.85 11.00; Rh 6.31 0.02 -11.09; Rh -6.33 0.02 -11.09; Al 4.20 -0.86 12.22; Al -0.01 4.30 12.22; Al -4.22 -0.86 12.22; Al -0.01 -4.27 -12.26; Rh 4.20 1.71 12.17; Al 4.20 0.89 -12.26; Rh -4.22 1.71 12.17; Al -4.22 0.89 -12.26; Rh 4.20 -1.71 -12.23; Rh -4.22 -1.71 -12.23; Rh 2.10 0.02 13.44; Rh -2.12 0.02 13.44; Al 2.10 -0.83 -13.60; Al -2.12 -0.83 -13.60; Al 2.10 -2.58 13.47; Al 2.10 2.58 13.47; Al -2.12 -2.58 13.47; Rh 2.10 1.75 -13.60; Al -2.12 2.58 13.47; Rh -2.12 1.75 -13.60; Rh 2.10 -3.41 -13.60; Rh -2.12 -3.41 -13.60; Al -0.01 0.89 14.61; Rh -0.01 -1.71 14.57; Rh 6.31 0.02 13.44; Rh -6.33 0.02 13.44; Rh -0.01 3.45 14.57; Al 6.31 -0.83 -13.60; Al -6.33 -0.83 -13.60; Al -0.01 -4.27 14.61; Al 4.20 0.89 14.61; Al -4.22 0.89 14.61; Rh 4.20 -1.71 14.57; Rh -4.22 -1.71 14.57"}, "run_times": ["relaxations with the learned potential PET-MAD, which propose the guest's sites, 3 runs (128 to 192 atoms): 45 to 231 s each on 16 vCPUs (AMD EPYC).", "r²SCAN relaxation, 7 runs (128 to 192 atoms): 104 to 552 s each on 8 vCPUs (AMD EPYC, Intel Xeon).", "r²SCAN single point, with a search for lower electronic states, in the DFT code, 2 runs (128 to 192 atoms): 32 to 65 s each on one H100.", "r²SCAN single point, with a search for lower electronic states, in the DFT code, 4 runs (128 to 192 atoms): 424 to 1,032 s each on 16 vCPUs (AMD EPYC, AMD EPYC 9755, Intel Xeon).", "PBEsol stresses of the perfect crystal, for its lattice, in the DFT code (2 atoms): 10 s on 16 vCPUs (AMD EPYC).", "PBEsol single point, with a search for lower electronic states, in the DFT code (128 atoms): 132 s on 16 vCPUs (AMD EPYC 9755).", "PBEsol single point, with a search for lower electronic states, in the DFT code, 5 runs (128 to 192 atoms): 21 to 37 s each on one H100.", "RPBE stresses of the perfect crystal, for its lattice, in the DFT code (2 atoms): 8 s on 16 vCPUs (AMD EPYC).", "RPBE single point, with a search for lower electronic states, in the DFT code (128 atoms): 78 s on 16 vCPUs (AMD EPYC).", "RPBE single point, with a search for lower electronic states, in the DFT code, 2 runs (128 to 192 atoms): 17 to 28 s each on one H200.", "r²SCAN single point, with a search for lower electronic states, in the DFT code, 2 runs (192 atoms): 46 to 66 s each on one H200.", "RPBE single point, with a search for lower electronic states, in the DFT code, 3 runs (192 atoms): 30 to 38 s each on one H100.", "r²SCAN relaxation, 5 runs (192 atoms): 15 to 26 s each on one H100."]}